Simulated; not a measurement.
{"material": "AlN with Lu on 25% of the cation sites, stress-free", "series": ["AlN with 12 X on cation sites, in a cell of 48 formula units, stress-free: the element X changes", "AlN with n Lu on cation sites, in a cell of 48 formula units, stress-free: the number n changes"], "method": "Plane-wave PAW DFT in our DFT code, with static nuclei, in a neutral periodic cell of 48 formula units, Al36Lu12N48. Structures were searched with the learned potential PET-MAD, which also proposed the steps, and relaxed on r²SCAN+rVV10's forces at the k-point (¼, ¼, ¼). Values in r²SCAN, PBEsol and LDA are each relaxed again in that functional, on its own lattice, and HSE06's are single points on the r²SCAN+rVV10 structures. Energies, gaps and charges are taken on four k-points that include Γ, after a search for lower electronic states, which also tries spin in the main method, and in the others if the gap is narrow. A gap is between the last filled and the first empty level there, a defect's included. The smooth cutoff is centred at 570 eV, or 510 eV in HSE06. The cell's size and c/a are free, and it keeps its hexagonal shape. The cations are in one fixed quasi-random arrangement. Coordinations are Hoppe's effective ones, with their weighted bond lengths. The dopants' and vacancies' sites aren't searched again in the reversed state, so it can differ in energy. Uniform reversal is a climbing elastic band on which the columns of atoms along c are held in step. The atoms are otherwise free. A barrier is its top over the starting state. That top wasn't tested for a second unstable direction, so a lower way may lie beside it. The polarisation is half the charge that a reversal moves along c, by Berry phases. Those phases, and the images' and the reversed state's energies, are at (¼, ¼, ¼). The steepest slope is the field along c at which the band's own path would run downhill throughout. Nothing is relaxed in a field, so it only estimates the intrinsic coercive field. Real films switch by nuclei and moving walls, at lower fields. The free path holds no atoms, and its barrier depends on the cell's size. It was searched with PET-MAD, on which its way between the saddles rests. The other methods have only the saddle that is highest in the main one.", "known_errors": ["The checks against measurements give mean differences, for r²SCAN+rVV10 unless another method is named. Our marks were set beforehand. A value's is in brackets, and changes between compositions or stresses have to be within 50% of their size, with 80% going the right way.", "The polarisation, against the remanent one of AlScN, AlBN, AlYN, AlGdN, GaScN and ZnMgO films: 7% off on 15 values (mark 10%); the changes are 37% off; 6 of 6 go the right way. This met our marks.", "The steepest slope of a uniform reversal's energy against its polarisation, in stress-free cells, against alloy films' coercive fields: 4.0 times as large on 9 values (mark 50%). This missed our marks. In clamped AlScN it's 6 times. Films switch by nuclei and moving walls.", "That slope's relative changes, against those of coercive fields: the changes are 39% off; 12 of 14 go the right way. This met our marks.", "Barriers have no measured values. Other dopants weren't checked, nor the effects of vacancies.", "VASP's r²SCAN+rVV10 differs by 1% on 6 barriers (of 228 meV per formula unit on average).", "In undoped crystals, on 24 barriers (of 409 meV per formula unit on average), the differences from the RPA are 3% for r²SCAN+rVV10, 4% for r²SCAN, 8% for PBEsol, 4% for LDA and 2% for HSE06.", "The free path is searched twice, the second time harder, and the lower sound one is kept. ", "Our DFT code warns that the Berry phases' mesh is coarse, but 2×2×4 k-points changed 7 polarisations by 0.2% at most.", "Another quasi-random arrangement of the dopants changed 12 uniform barriers by 4% on average, and 19 meV per formula unit at most."], "starting_state": {"r²SCAN+rVV10": {"a_A": 3.259, "c_A": 5.076, "c_over_a": 1.558, "mean_u": 0.3897, "least_and_most_buckling_of_a_column_A": [0.26, 0.68], "volume_per_cation_site_A3": 23.34, "by_element": {"Al": {"coordination": 4.0, "bond_A": 1.909, "bader_charge_e": 2.49}, "Lu": {"coordination": 4.0, "bond_A": 2.163, "bader_charge_e": 1.93}, "N": {"coordination": 3.7, "bond_A": 1.941, "bader_charge_e": -2.35}}}, "gap_eV": {"r²SCAN+rVV10": 3.75, "HSE06": 4.5}}, "uniform_reversal": {"by the layered hexagonal structure": {"motion": "Each buckled layer flattens, and buckles the other way.", "barrier_meV_per_formula_unit": {"r²SCAN+rVV10": 191.9, "r²SCAN": 201.9, "PBEsol": 152.4, "LDA": 149.2, "HSE06": 195.3}, "polarisation_uC_per_cm2": {"r²SCAN+rVV10": 115.1, "r²SCAN": 115.1, "PBEsol": 114.1, "LDA": 115.7}, "steepest_slope_as_a_field_there_and_back_MV_per_cm": {"r²SCAN+rVV10": [23.5, 21.9], "r²SCAN": [24.6, 23.0], "PBEsol": [19.4, 18.1], "LDA": [19.5, 18.2]}, "reversed_state's_energy_meV_per_formula_unit": {"r²SCAN+rVV10": 7.8, "r²SCAN": 7.8, "PBEsol": 6.9, "LDA": 7.0}, "r²SCAN+rVV10": {"anions'_mean_travel_against_the_cations_A": 1.119, "effective_charge_of_an_anion_over_that_travel_e": -3.0, "images": {"charge_switched_uC_per_cm2": [0.0, 7.2, 16.6, 29.7, 48.8, 75.9, 113.5, 151.9, 180.1, 199.6, 212.9, 222.7, 230.1], "energy_meV_per_formula_unit": [0.0, 10.8, 40.4, 84.6, 136.5, 177.5, 191.2, 178.1, 138.2, 88.9, 46.7, 18.3, 7.8], "largest_force_left_eV_per_A": 0.04}}, "top": {"r²SCAN+rVV10": {"a_A": 3.432, "c_A": 4.379, "c_over_a": 1.276, "mean_u": 0.4987, "least_and_most_buckling_of_a_column_A": [0.0, 0.02], "volume_per_cation_site_A3": 22.33, "by_element": {"Al": {"coordination": 4.3, "bond_A": 1.967, "bader_charge_e": 2.51}, "Lu": {"coordination": 4.8, "bond_A": 2.183, "bader_charge_e": 1.93}, "N": {"coordination": 4.2, "bond_A": 2.005, "bader_charge_e": -2.36}}}, "gap_eV": {"r²SCAN+rVV10": 2.24, "HSE06": 3.05}}}}, "lowest_free_path_found": {"search": "PET-MAD relaxed 10 paths, towards 1 reversed state. The one that was kept, by its r²SCAN+rVV10 top, began as the route by the layered hexagonal structure, taken by single columns. It has 16 high summits in PET-MAD, of which r²SCAN+rVV10 refined 1.", "barrier_meV_per_formula_unit": {"r²SCAN+rVV10": 72.3, "r²SCAN": 68.0, "PBEsol": 70.3, "LDA": 74.1, "HSE06": 64.9}, "r²SCAN+rVV10": {"barrier_eV_per_cell": 3.47, "barrier_over_the_lowest_uniform_one": 0.38, "columns_at_the_top": {"under a fifth of the way": 13, "on their way": 1, "over four fifths of the way": 10}}, "top": {"r²SCAN+rVV10": {"a_A": 3.269, "c_A": 5.143, "c_over_a": 1.573, "mean_u": 0.4846, "least_and_most_buckling_of_a_column_A": [-0.67, 0.72], "volume_per_cation_site_A3": 23.79, "by_element": {"Al": {"coordination": 3.9, "bond_A": 1.903, "bader_charge_e": 2.49}, "Lu": {"coordination": 4.0, "bond_A": 2.17, "bader_charge_e": 1.94}, "N": {"coordination": 3.6, "bond_A": 1.935, "bader_charge_e": -2.35}}}, "gap_eV": {"r²SCAN+rVV10": 3.44, "HSE06": 4.16}}}, "changes": {"from": "AlN, stress-free", "the barrier to uniform reversal by the layered hexagonal structure, in meV per formula unit": {"r²SCAN+rVV10": -34.3, "r²SCAN": -32.9, "PBEsol": -42.1, "LDA": -44.9, "HSE06": -28.3, "methods_agree_on_the_sign": "yes"}, "the barrier on the lowest free path found, in meV per formula unit": {"r²SCAN+rVV10": -22.7, "r²SCAN": -23.4, "PBEsol": -22.2, "LDA": -21.9, "HSE06": -27.1, "methods_agree_on_the_sign": "yes"}, "the polarisation that reverses by the layered hexagonal structure, in μC/cm²": {"r²SCAN+rVV10": -19.9, "r²SCAN": -19.6, "PBEsol": -19.7, "LDA": -20.3, "methods_agree_on_the_sign": "yes"}}, "r²SCAN+rVV10_structure_at_the_top_by_the_layered_hexagonal_structure": {"cell_A": [[10.296, 0.0, 0.0], [0.0, 11.888, 0.0], [0.0, 0.0, 8.757]], "fractional_positions": {"Al": "0.9943 0.0062 0.9707; 0.1503 0.2536 0.9801; 0.9952 0.1625 0.2263; 0.1590 0.4148 0.2131; 0.9944 0.0038 0.4749; 0.1499 0.2537 0.4650; 0.9927 0.1679 0.7189; 0.1507 0.4150 0.7311; 0.9959 0.5010 0.9656; 0.9990 0.6690 0.2345; 0.1527 0.9210 0.2295; 0.9963 0.5004 0.4793; 0.1544 0.7549 0.4739; 0.9915 0.6655 0.7116; 0.1537 0.9196 0.7169; 0.3239 0.1763 0.2259; 0.5043 0.4128 0.2257; 0.5090 0.2476 0.4675; 0.3317 0.4924 0.9745; 0.5084 0.7447 0.9640; 0.5065 0.9196 0.2293; 0.5097 0.7523 0.4810; 0.5089 0.9133 0.7168; 0.8388 0.2493 0.9651; 0.6748 0.1597 0.2370; 0.6749 0.9964 0.4749; 0.8350 0.2472 0.4796; 0.6760 0.1619 0.7102; 0.8392 0.4164 0.7208; 0.6745 0.5047 0.9670; 0.8374 0.7498 0.9651; 0.8430 0.9170 0.2342; 0.6762 0.5005 0.4771; 0.8380 0.7529 0.4791; 0.6792 0.6708 0.7189; 0.8404 0.9159 0.7115", "Lu": "0.1509 0.7515 0.9727; 0.3302 0.9989 0.9761; 0.5083 0.2500 0.9833; 0.3328 0.9984 0.4705; 0.3217 0.1753 0.7196; 0.5112 0.4177 0.7216; 0.3334 0.6678 0.2228; 0.3248 0.4877 0.4686; 0.3312 0.6700 0.7215; 0.6780 0.9933 0.9719; 0.8391 0.4112 0.2228; 0.6740 0.6714 0.2240", "N": "0.9967 0.0046 0.2266; 0.1518 0.2510 0.2212; 0.9966 0.1643 0.4734; 0.1411 0.4089 0.4682; 0.9963 0.0059 0.7177; 0.1385 0.2595 0.7236; 0.9944 0.1670 0.9709; 0.1563 0.4174 0.9751; 0.0139 0.5124 0.2221; 0.1503 0.7604 0.2331; 0.9968 0.6633 0.4774; 0.1460 0.9147 0.4706; 0.9980 0.5032 0.7210; 0.1444 0.7591 0.7116; 0.9786 0.6557 0.9673; 0.1458 0.9277 0.9738; 0.3332 0.0025 0.2243; 0.5061 0.2436 0.2364; 0.3251 0.1882 0.4599; 0.5204 0.4107 0.4639; 0.3298 0.9860 0.7204; 0.5177 0.2381 0.7111; 0.3132 0.1821 0.9850; 0.5076 0.4305 0.9795; 0.3315 0.4770 0.2119; 0.5029 0.7662 0.2274; 0.3315 0.6785 0.4735; 0.5185 0.9116 0.4776; 0.3151 0.4854 0.7318; 0.5200 0.7532 0.7158; 0.3463 0.6587 0.9719; 0.5030 0.8991 0.9669; 0.6728 0.9965 0.2353; 0.8345 0.2329 0.2301; 0.6723 0.1613 0.4722; 0.8355 0.4155 0.4832; 0.6752 0.9979 0.7105; 0.8328 0.2497 0.7130; 0.6890 0.1699 0.9724; 0.8372 0.4127 0.9597; 0.6580 0.4937 0.2195; 0.8527 0.7607 0.2309; 0.6735 0.6654 0.4820; 0.8378 0.9169 0.4750; 0.6896 0.5110 0.7235; 0.8371 0.7546 0.7120; 0.6744 0.6694 0.9607; 0.8550 0.9052 0.9692"}}, "run_times": ["one route's r²SCAN+rVV10 relaxations and elastic bands in our DFT code, with starts and steps from PET-MAD (96 atoms): 892 s on 4 vCPUs (AMD EPYC).", "a search for paths with PET-MAD, and its r²SCAN+rVV10 saddles in our DFT code (96 atoms): 2,566 s on 8 vCPUs (AMD EPYC).", "a search for paths with PET-MAD, and its r²SCAN+rVV10 saddles in our DFT code (96 atoms): 5,778 s on 16 vCPUs (Intel Xeon).", "r²SCAN+rVV10 single points in our DFT code, with a search for lower electronic states and Bader charges (96 atoms): 291 s on 16 vCPUs (AMD EPYC).", "the phases, bands and saddle relaxed again in r²SCAN, in our DFT code, with steps from PET-MAD (96 atoms): 577 s on 8 vCPUs (AMD EPYC).", "r²SCAN single points in our DFT code, with a search for lower electronic states (96 atoms): 75 s on 16 vCPUs (AMD EPYC).", "the phases, bands and saddle relaxed again in PBEsol, in our DFT code, with steps from PET-MAD (96 atoms): 314 s on 8 vCPUs (AMD EPYC).", "PBEsol single points in our DFT code, with a search for lower electronic states (96 atoms): 46 s on 16 vCPUs (AMD EPYC).", "the phases, bands and saddle relaxed again in LDA, in our DFT code, with steps from PET-MAD (96 atoms): 436 s on 8 vCPUs (AMD EPYC).", "LDA single points in our DFT code, with a search for lower electronic states (96 atoms): 49 s on 16 vCPUs (AMD EPYC).", "HSE06 single points in our DFT code, with a search for lower electronic states (96 atoms): 42 s on one H200.", "r²SCAN+rVV10 single points in our DFT code, with a search for lower electronic states and Berry phases (96 atoms): 134 s on 8 vCPUs (AMD EPYC).", "r²SCAN single points in our DFT code, with a search for lower electronic states and Berry phases (96 atoms): 108 s on 16 vCPUs (AMD EPYC).", "PBEsol single points in our DFT code, with a search for lower electronic states and Berry phases (96 atoms): 59 s on 16 vCPUs (AMD EPYC).", "LDA single points in our DFT code, with a search for lower electronic states and Berry phases (96 atoms): 61 s on 16 vCPUs (AMD EPYC)."]}